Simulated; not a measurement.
{"formula": "K2PbO2", "space_group": "P-1", "property": "infrared spectrum", "method": {"name": "r²SCAN, from the harmonic vibrations at Γ and the Born charges", "program": "dft", "known_error": "In our tests of r²SCAN on 200 measured infrared and Raman lines of 41 crystals, half of the frequencies were within 1.6% and nine in ten within 7%, soft ones worst, but no intensity was compared with a measurement."}, "notes": ["By symmetry, the optical modes are 30Ag, seen in Raman spectra alone; and 27Au, seen in infrared spectra alone.", "Only a few kinds of bond are examined in naming a mode's motion, so it may also stretch others.", "The lines are at their harmonic, transverse frequencies. Stability away from Γ wasn't calculated. Intensities are areas, averaged over directions and for a mole of the formula as it's written. A relative one has the largest as 100, and is null where symmetry forbids the line. Only the main shares of the kinetic energy are given.", "The values leave out spin–orbit coupling.", "The remaining notes are on the crystal's structure and ground state.", "The gap in r²SCAN is typically 20 to 30% too narrow, by our tests."], "values": {"infrared_active_lines": 27, "strongest_line_cm-1": 375, "its_intensity_km_per_mol": 442, "total_intensity_km_per_mol": 1894, "highest_polar_longitudinal_frequency_cm-1": 540, "lines": [{"frequency_cm-1": 36, "symmetry": "Au", "relative_intensity": 0, "raman_active": false, "kinetic_energy": "Pb 85%", "motion": "shifts Pb₂O₄ groups"}, {"frequency_cm-1": 42, "symmetry": "Au", "relative_intensity": 0, "raman_active": false, "kinetic_energy": "Pb 80%", "motion": "shifts Pb₂O₄ groups"}, {"frequency_cm-1": 43, "symmetry": "Ag", "relative_intensity": null, "raman_active": true, "kinetic_energy": "Pb 86%", "motion": "turns Pb₂O₄ groups"}, {"frequency_cm-1": 54, "symmetry": "Ag", "relative_intensity": null, "raman_active": true, "kinetic_energy": "Pb 90%", "motion": "turns Pb₂O₄ groups"}, {"frequency_cm-1": 59, "symmetry": "Ag", "relative_intensity": null, "raman_active": true, "kinetic_energy": "Pb 82%", "motion": "turns Pb₂O₄ groups"}, {"frequency_cm-1": 64, "symmetry": "Au", "relative_intensity": 0, "raman_active": false, "kinetic_energy": "Pb 82%", "motion": "shifts Pb₂O₄ groups"}, {"frequency_cm-1": 66, "symmetry": "Ag", "relative_intensity": null, "raman_active": true, "kinetic_energy": "Pb 85%", "motion": "turns Pb₂O₄ groups"}, {"frequency_cm-1": 70, "symmetry": "Au", "relative_intensity": 3, "raman_active": false, "kinetic_energy": "K 60%, Pb 27%"}, {"frequency_cm-1": 90, "symmetry": "Au", "relative_intensity": 3, "raman_active": false, "kinetic_energy": "K 77%, Pb 18%"}, {"frequency_cm-1": 91, "symmetry": "Ag", "relative_intensity": null, "raman_active": true, "kinetic_energy": "K 83%"}, {"frequency_cm-1": 93, "symmetry": "Au", "relative_intensity": 1, "raman_active": false, "kinetic_energy": "K 85%"}, {"frequency_cm-1": 93, "symmetry": "Ag", "relative_intensity": null, "raman_active": true, "kinetic_energy": "K 85%"}, {"frequency_cm-1": 96, "symmetry": "Ag", "relative_intensity": null, "raman_active": true, "kinetic_energy": "K 82%"}, {"frequency_cm-1": 100, "symmetry": "Au", "relative_intensity": 3, "raman_active": false, "kinetic_energy": "K 86%"}, {"frequency_cm-1": 103, "symmetry": "Ag", "relative_intensity": null, "raman_active": true, "kinetic_energy": "K 91%"}, {"frequency_cm-1": 106, "symmetry": "Au", "relative_intensity": 1, "raman_active": false, "kinetic_energy": "K 92%"}, {"frequency_cm-1": 111, "symmetry": "Ag", "relative_intensity": null, "raman_active": true, "kinetic_energy": "K 69%, Pb 26%"}, {"frequency_cm-1": 114, "symmetry": "Ag", "relative_intensity": null, "raman_active": true, "kinetic_energy": "K 59%, Pb 34%"}, {"frequency_cm-1": 116, "symmetry": "Au", "relative_intensity": 0, "raman_active": false, "kinetic_energy": "K 88%"}, {"frequency_cm-1": 123, "symmetry": "Ag", "relative_intensity": null, "raman_active": true, "kinetic_energy": "K 75%, Pb 20%"}, {"frequency_cm-1": 126, "symmetry": "Ag", "relative_intensity": null, "raman_active": true, "kinetic_energy": "K 84%"}, {"frequency_cm-1": 127, "symmetry": "Au", "relative_intensity": 0, "raman_active": false, "kinetic_energy": "K 95%"}, {"frequency_cm-1": 132, "symmetry": "Au", "relative_intensity": 2, "raman_active": false, "kinetic_energy": "K 90%"}, {"frequency_cm-1": 141, "symmetry": "Ag", "relative_intensity": null, "raman_active": true, "kinetic_energy": "K 91%"}, {"frequency_cm-1": 146, "symmetry": "Ag", "relative_intensity": null, "raman_active": true, "kinetic_energy": "K 65%, Pb 29%"}, {"frequency_cm-1": 147, "symmetry": "Au", "relative_intensity": 7, "raman_active": false, "kinetic_energy": "K 82%"}, {"frequency_cm-1": 156, "symmetry": "Ag", "relative_intensity": null, "raman_active": true, "kinetic_energy": "K 86%"}, {"frequency_cm-1": 157, "symmetry": "Au", "relative_intensity": 1, "raman_active": false, "kinetic_energy": "K 88%"}, {"frequency_cm-1": 160, "symmetry": "Ag", "relative_intensity": null, "raman_active": true, "kinetic_energy": "K 71%, Pb 26%"}, {"frequency_cm-1": 161, "symmetry": "Au", "relative_intensity": 3, "raman_active": false, "kinetic_energy": "K 93%"}, {"frequency_cm-1": 171, "symmetry": "Au", "relative_intensity": 2, "raman_active": false, "kinetic_energy": "K 96%"}, {"frequency_cm-1": 173, "symmetry": "Ag", "relative_intensity": null, "raman_active": true, "kinetic_energy": "K 92%"}, {"frequency_cm-1": 179, "symmetry": "Ag", "relative_intensity": null, "raman_active": true, "kinetic_energy": "K 90%"}, {"frequency_cm-1": 204, "symmetry": "Au", "relative_intensity": 19, "raman_active": false, "kinetic_energy": "O 80%, K 20%", "motion": "bends Pb₂O₄ groups"}, {"frequency_cm-1": 214, "symmetry": "Au", "relative_intensity": 5, "raman_active": false, "kinetic_energy": "O 85%", "motion": "bends Pb₂O₄ groups"}, {"frequency_cm-1": 220, "symmetry": "Ag", "relative_intensity": null, "raman_active": true, "kinetic_energy": "O 82%, K 18%", "motion": "turns Pb₂O₄ groups"}, {"frequency_cm-1": 224, "symmetry": "Ag", "relative_intensity": null, "raman_active": true, "kinetic_energy": "O 87%", "motion": "turns Pb₂O₄ groups"}, {"frequency_cm-1": 230, "symmetry": "Au", "relative_intensity": 19, "raman_active": false, "kinetic_energy": "O 85%", "motion": "bends Pb₂O₄ groups"}, {"frequency_cm-1": 233, "symmetry": "Ag", "relative_intensity": null, "raman_active": true, "kinetic_energy": "O 91%", "motion": "bends Pb₂O₄ groups"}, {"frequency_cm-1": 239, "symmetry": "Au", "relative_intensity": 17, "raman_active": false, "kinetic_energy": "O 90%", "motion": "bends Pb₂O₄ groups"}, {"frequency_cm-1": 243, "symmetry": "Ag", "relative_intensity": null, "raman_active": true, "kinetic_energy": "O 88%", "motion": "bends Pb₂O₄ groups"}, {"frequency_cm-1": 293, "symmetry": "Ag", "relative_intensity": null, "raman_active": true, "kinetic_energy": "O 92%", "motion": "bends Pb₂O₄ groups"}, {"frequency_cm-1": 307, "symmetry": "Ag", "relative_intensity": null, "raman_active": true, "kinetic_energy": "O 94%", "motion": "bends Pb₂O₄ groups"}, {"frequency_cm-1": 310, "symmetry": "Au", "relative_intensity": 24, "raman_active": false, "kinetic_energy": "O 94%", "motion": "bends Pb₂O₄ groups"}, {"frequency_cm-1": 321, "symmetry": "Ag", "relative_intensity": null, "raman_active": true, "kinetic_energy": "O 97%", "motion": "stretches Pb–O antisymmetrically"}, {"frequency_cm-1": 325, "symmetry": "Au", "relative_intensity": 40, "raman_active": false, "kinetic_energy": "O 94%", "motion": "bends Pb₂O₄ groups"}, {"frequency_cm-1": 328, "symmetry": "Ag", "relative_intensity": null, "raman_active": true, "kinetic_energy": "O 97%", "motion": "stretches Pb–O antisymmetrically"}, {"frequency_cm-1": 342, "symmetry": "Au", "relative_intensity": 52, "raman_active": false, "kinetic_energy": "O 92%", "motion": "stretches Pb–O"}, {"frequency_cm-1": 365, "symmetry": "Au", "relative_intensity": 37, "raman_active": false, "kinetic_energy": "O 93%", "motion": "stretches Pb–O"}, {"frequency_cm-1": 375, "symmetry": "Au", "relative_intensity": 100, "raman_active": false, "kinetic_energy": "O 93%", "motion": "stretches Pb–O"}, {"frequency_cm-1": 399, "symmetry": "Ag", "relative_intensity": null, "raman_active": true, "kinetic_energy": "O 95%", "motion": "stretches Pb–O symmetrically"}, {"frequency_cm-1": 401, "symmetry": "Au", "relative_intensity": 15, "raman_active": false, "kinetic_energy": "O 92%", "motion": "stretches Pb–O"}, {"frequency_cm-1": 405, "symmetry": "Ag", "relative_intensity": null, "raman_active": true, "kinetic_energy": "O 96%", "motion": "stretches Pb–O symmetrically"}, {"frequency_cm-1": 491, "symmetry": "Ag", "relative_intensity": null, "raman_active": true, "kinetic_energy": "O 94%", "motion": "stretches Pb–O"}, {"frequency_cm-1": 495, "symmetry": "Au", "relative_intensity": 39, "raman_active": false, "kinetic_energy": "O 94%", "motion": "stretches Pb–O"}, {"frequency_cm-1": 509, "symmetry": "Ag", "relative_intensity": null, "raman_active": true, "kinetic_energy": "O 94%", "motion": "stretches Pb–O"}, {"frequency_cm-1": 513, "symmetry": "Au", "relative_intensity": 32, "raman_active": false, "kinetic_energy": "O 94%", "motion": "stretches Pb–O"}]}, "structure": {"cell": {"a": 7.316, "b": 7.525, "c": 9.96, "alpha": 84.86, "beta": 70.05, "gamma": 61.23}, "sites": [["K", "2i", 0.0669, 0.452, 0.1681], ["K", "2i", 0.0793, 0.9269, 0.1736], ["K", "2i", 0.2342, 0.2736, 0.4949], ["K", "2i", 0.3956, 0.568, 0.8617], ["Pb", "2i", 0.2975, 0.7163, 0.475], ["Pb", "2i", 0.3992, 0.0598, 0.8668], ["O", "2i", 0.0568, 0.2176, 0.9857], ["O", "2i", 0.191, 0.5984, 0.3489], ["O", "2i", 0.3369, 0.4801, 0.6306], ["O", "2i", 0.4983, 0.7992, 0.0072]], "relaxed_in": "r²SCAN", "starting_structure": "a calculated one from the Materials Project"}, "ground_state": {"method": "r²SCAN", "program": "dft", "energy_above_hull_meV_per_atom": 0, "magnetic_order": "none"}, "notes_on_the_results": {"notes": ["The Born charges, as means over directions and each element's atoms, are 1.17 for K, 1.62 for Pb and −1.98 for O. A line's dipole needn't follow from the mean Born charges, since their principal values run from 0.89 to 1.46 for K, from 0.97 to 2.43 for Pb and from −3.01 to −1.11 for O."]}, "run_times": {"this_property": ["r²SCAN DFPT Γ-point phonons, permittivity and Born charges with their ground state (20 atoms, 32 k-points, further k-points of its own for the field's response): 46 s on 16 vCPUs (AMD EPYC)."]}}